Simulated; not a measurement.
{"formula": "BiVO4", "space_group": "I4_1/amd", "property": "band gap under pressure", "method": {"name": "r²SCAN, from cells of slightly less and more volume with the shape and atoms relaxed, at 0 K", "program": "dft", "known_error": "In our tests of r²SCAN on nine mostly stiff crystals without moments, the gap's dE/d ln V was on average 1.0 eV from the measured one and its dE/dP 7 meV per GPa, though a soft crystal's error per GPa can be many times that."}, "notes": ["The slopes leave out spin–orbit coupling, which can change them.", "The remaining notes are on the crystal's structure and ground state.", "With spin–orbit coupling a gap in r²SCAN is usually too narrow, so it needn't be nearer the real one than the gap without."], "structure": {"origin_choice": 2, "cell": {"a": 7.303, "c": 6.441}, "sites": [["Bi", "4a", 0, 0.75, 0.125], ["V", "4b", 0, 0.25, 0.375], ["O", "16h", 0, 0.069, 0.2059]], "relaxed_in": "r²SCAN", "starting_structure": "a measured one from the Crystallography Open Database"}, "values": {"gap_slope_with_pressure_meV_per_GPa": -45.5, "gap_slope_with_log_volume_eV": 5.52, "least_direct_gap_slope_with_log_volume_eV": 5.56, "hydrostatic_bulk_modulus_GPa": 121}, "measured": ["Measured on BiVO4 (C2/c): bulk modulus 150 GPa."], "ground_state": {"method": "r²SCAN", "program": "dft", "energy_above_hull_meV_per_atom": 0, "band_gap_eV": 2.87, "band_gap_with_spin_orbit_eV": 2.66, "magnetic_order": "none"}, "notes_on_the_results": {"notes": ["With 2% less and more volume (steps of 0.02 in ln V), and the shape and atoms relaxed, the pressure changes by +2.57 and −2.29 GPa, which is a bulk modulus of 121 GPa. Each 1% of volume changes a by 0.43% and c by 0.15%.", "The r²SCAN gap changes by −113 meV when squeezed and by +108 meV when stretched, so dE/d ln V is 5.52 eV and dE/dP is −45.5 meV per GPa.", "The least direct gap changes by −114 meV when squeezed and by +108 meV when stretched, so its dE/d ln V is 5.56 eV and its dE/dP is −45.8 meV per GPa.", "The remaining notes are on the crystal's structure and ground state.", "Without spin–orbit coupling, a wide gap in r²SCAN of an oxide of Bi is typically within about 10% of the measured edge of absorption."]}, "run_times": {"this_property": ["r²SCAN relaxation in a fixed cell, 5 runs (12 atoms, 6×6×6 k-mesh): from 3 s (1 step) to 37 s (4 steps) on 16 vCPUs (AMD EPYC), summing to 59 s.", "r²SCAN single point with band energies, 3 runs (12 atoms, bands at 41 k-points): from 4 s (4×4×4 k-mesh) to 5 s (45 k-points) on 4 vCPUs (AMD EPYC), summing to 14 s.", "Together these used 17 vCPU-minutes."]}}